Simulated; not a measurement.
{"formula": "Eu3VO6", "space_group": "Cmc2_1", "property": "magnetic ground state among collinear orders", "method": {"name": "r²SCAN", "program": "dft", "known_error": "On compounds whose moments are Eu's in our tests, it told rightly whether a magnet has a net moment or is an antiferromagnet in 40 of 65, gave a net moment to 25 of the 51 antiferromagnets, and gave moments to all 6 that have no magnetic order. Its competing phases and elements may have used any of our builds. Put on one zero, their energies agreed within 0.13 meV per atom in nine of ten, but about one magnetic run in fifty ended in another state."}, "notes": ["The moments are spins alone, and a site's is that within a sphere whose radius is about 0.4 of its atom's shortest bond.", "A label such as Eu1 counts that element's sites, in the structure's order.", "The polarisation is averaged over about 0.1 eV.", "r²SCAN can make the volume of a compound of divalent Eu 5% too small. It also binds trivalent Eu too weakly, by about 0.6 eV for each Eu atom beyond its usual error, in our test against measurement.", "r²SCAN can choose the wrong magnetic order in a metal."], "caution": "Some of these results are doubtful; see the notes after them.", "structure": {"cell": {"a": 9.215, "b": 11.691, "c": 5.65}, "sites": [["Eu", "4a", 0, 0.0985, 0], ["Eu", "8b", 0.1976, 0.3994, 0.0296], ["V", "4a", 0, 0.3073, 0.5724], ["O", "4a", 0, 0.2922, 0.2646], ["O", "4a", 0, 0.4494, 0.6687], ["O", "8b", 0.1472, 0.245, 0.7129], ["O", "8b", 0.1595, 0.011, 0.2667]], "relaxed_in": "r²SCAN", "starting_structure": "a guess, made by putting other elements into another crystal's structure, and relaxing or resizing it with learned potentials"}, "values": {"magnetic_order": "ferromagnetic", "kind_of_order_is_decided_in_this_method": true, "net_moment_μB_per_formula_unit": 20.0, "magnetisation_T": 1.53, "site_moments_μB": {"Eu1": 6.31, "Eu2": 6.34, "V": 0.26, "O1": -0.03, "O4": -0.09}, "spin_polarisation_at_fermi_level_percent": 100, "whole_band_gap_of_the_insulating_spin_eV": 3.44, "list_of_orders": [{"order": "parallel spins", "energy_meV_per_magnetic_atom": 0}, {"order": "spins opposed in none of the Eu1–Eu2 pairs at 3.63 Å, none of the Eu1–Eu1 pairs at 3.64 Å, all of the Eu1–Eu2 pairs at 3.96 Å, all of the Eu2–Eu2 pairs at 4.59 Å and none at 5.18 Å", "energy_meV_per_magnetic_atom": 8.5}, {"order": "spins opposed in all of the Eu1–Eu2 pairs at 3.63 Å, all of the Eu1–Eu1 pairs at 3.64 Å, none of the Eu1–Eu2 pairs at 3.96 Å, none of the Eu2–Eu2 pairs at 4.59 Å and all at 5.18 Å", "energy_meV_per_magnetic_atom": 17.3}]}, "ground_state": {"method": "r²SCAN", "program": "dft", "energy_above_hull_meV_per_atom": 0}, "notes_on_the_results": {"notes": ["By their coarse meshes of k-points, the list's energies can be several meV off.", "Its Eu has a moment of about 6 μB, which marks it as trivalent, or nearly so. The real trivalent ion has no moment in its ground state, since its orbital moment, which is left out here, cancels its spin. r²SCAN also puts its one empty majority-spin 4f level at or just above the Fermi level, which closes any real gap or makes it far too narrow.", "The pairs that O bridges at over 140° are Eu–O–Eu at 5.18 Å (143°).", "This is the lowest state found from 11 collinear starts. The list's distances and energies, per Eu, are from rougher runs with fewer k-points, on the structure relaxed from parallel spins. With the two compared states relaxed and with the full k-points, the best other state lies 8.0 meV per Eu higher. The list leaves out further states, from +18.7 up.", "It is a half-metal, with its gap in the minority spin. r²SCAN puts europium's filled 4f states too high, which often closes a gap, and then makes its magnetic order and spin polarisation unreliable. In that functional the crystal's electrons nearly fill whole bands, so the real one may well be a semiconductor."]}}